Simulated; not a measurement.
{"formula": "Rb2CoNp3O12", "space_group": "R-3m", "property": "refractive index and optical absorption", "method": {"name": "r²SCAN by independent particles, moved to HSE06's gap, without excitons, local fields, phonons or spin–orbit coupling", "program": "dft", "known_error": "In our test on pyrite, in which so large a shift was set by d levels, this method put the edge of absorption over 1 eV too high."}, "notes": ["Spin–orbit coupling, which is left out, splits a partly filled f shell, and may change the gap and this spectrum markedly.", "The onsets share the error of HSE06's gap. We have no test on such magnets, and in our tests on four magnetic dioxides of actinides HSE06 missed the measured gap by 0.3 eV on average.", "Coordinates of k are in the reciprocal axes of the conventional cell.", "The remaining notes are on the crystal's structure and ground state.", "A partly filled 5f shell has several states in r²SCAN, and a calculation can end in one that is up to 0.1 eV per atom above the lowest, with another gap and another ranking of the magnetic orders.", "The ground state's moments on neptunium are the spins alone, without the orbital moments that spin–orbit coupling brings. The real moments on neptunium, and their order, may be quite different, or they may vanish.", "r²SCAN puts the filled 5f levels of neptunium too high and the empty ones too low, so the real gap may be much wider than r²SCAN's, as it was by 1.5 to 2 eV in our tests of three dioxides.", "The ground state's two gaps alone don't show whether spin–orbit coupling has inverted the bands.", "With spin–orbit coupling a gap in r²SCAN is usually too narrow, unless the bands are inverted, so it needn't be nearer the real one than the gap without.", "r²SCAN can choose the wrong magnetic order, or give one to a crystal that really has none."], "caution": "Some of these results are doubtful; see the notes after them.", "structure": {"cell": {"a": 7.762, "c": 16.996}, "sites": [["Rb", "6c", 0, 0, 0.3695], ["Co", "3a", 0, 0, 0], ["Np", "9d", 0.5, 0, 0.5], ["O", "18h", 0.1161, 0.8839, 0.9388], ["O", "18h", 0.1289, 0.8711, 0.2]], "relaxed_in": "r²SCAN", "starting_structure": "a calculated one from the Alexandria database"}, "values": {"refractive_index_at_long_wavelengths": 2.14, "electronic_permittivity": 4.56, "refractive_index_at_589_nm": 2.23, "refractive_index_at_589_nm_by_polarisation": {"across c": 2.21, "along c": 2.28}, "birefringence_at_long_wavelengths": 0.078, "birefringence_at_589_nm": 0.085, "abbe_number": null, "onset_of_direct_absorption_at_1_per_μm_eV": 2.76, "onset_above_band_gap_eV": 0.02, "onset_of_direct_absorption_at_10_per_μm_eV": 3.88, "direct_absorption_at_589_nm_per_μm": 0, "efficiency_of_an_ideal_solar_cell_0.5_μm_thick_by_direct_absorption_percent": 4.5}, "ground_state": {"method": "r²SCAN", "program": "dft", "energy_above_hull_meV_per_atom": 62, "magnetic_order": "ferromagnetic"}, "notes_on_the_results": {"notes": ["The shift to HSE06's gap, of 2.07 eV, is probably set by d or f levels. It would then be false for the other transitions, and this spectrum far from the real one.", "Every transition is moved up by 2.07 eV, which makes the least direct gap 2.74 eV, as in HSE06. That is also its band gap.", "The transition across r²SCAN's least direct gap, at the zone-boundary point k = (0, 0, 1.5), is forbidden or nearly so: its Kane energy 2|p|²/m is under 0.01 eV. No transition at that point up to 3.0 eV higher has a mean Kane energy of 1 eV.", "Some polarisation reaches 1 per μm at 2.74 eV, and each has done so by 3.41 eV. But they don't all reach it at once until 3.56 eV. By axis, it is first reached at 2.75 eV across c and 3.43 eV along c.", "Up to 10 eV, the mean ε₂, smoothed by 0.1 eV, has peaks of 5.3 at 5.3 eV and 4.7 at 7.6 eV.", "The mean index rises by 0.0874 from 656 to 486 nm, for an Abbe number of 14.1, which doesn't count, since the crystal absorbs at or near those wavelengths.", "Sunlight (AM1.5G) offers 3.6 mA/cm² above the band gap of 2.74 eV, of which a film 500 nm thick on a mirror, with no reflection at its front, absorbs 2.0. With only the radiative loss of a perfect absorber with that gap, a film's efficiency would be 4.5%. That is as uncertain as the absorption near the edge.", "The shift exceeds the gap that it corrects, so the strength of the absorption near the edge is uncertain. Where that absorption is strong, the index is uncertain too, even at long wavelengths. In a magnet one shift for all transitions is crude, and those within an ion's own shell, which colour many such crystals, are missing. Its magnetic order, with its orbitals, has less symmetry than the given structure, and so adds to any difference between polarisations. Domains, or warmth, would average that part out. With Np, spin–orbit coupling could lower the edge by anything from almost nothing to about 1.2 eV, and no value from this spectrum is corrected for that. If p, d or f levels of Np form a band edge, spin–orbit coupling mixes them, which can brighten a weak or forbidden transition, though not one that parity forbids, and can shrink the spread between polarisations. r²SCAN misplaces the f levels of Np, so the transitions from or to them are unreliable.", "The order of its spins splits polarisations that the given structure makes alike, so the spread of the onsets is unsure, and the birefringence may owe something to that order.", "If this gap lies between the filled and the empty d levels of Co, HSE06 may overstate it, since in pyrite it sets such levels over 1 eV farther apart than GW does (Zhang and Jiang, 2021, Front. Chem. 9, 747972). The onsets would then be too high, and the index too low.", "The remaining notes are on the crystal's structure and ground state.", "In its magnetic order, a distortion strains the crystal by up to 0.6% and shifts atoms by up to 0.07 Å, which is averaged out in the structure that is given."]}, "run_times": {"this_property": ["HSE06 single point with band energies, 2 runs (18 atoms, 3×3×3 k-mesh, bands at 5 k-points, spin-polarised): 10 to 13 min each on 16 vCPUs (Intel Xeon).", "PBEsol+U single point, 2 runs (18 atoms, 2×2×2 k-mesh, spin-polarised): 26 to 27 s each on 4 vCPUs (Intel Xeon).", "PBEsol+U search for the lowest filling of the orbitals (18 atoms, 2×2×2 k-mesh, spin-polarised, light settings): 5.5 min on 4 vCPUs (Intel Xeon).", "r²SCAN single point with independent-particle optics, 2 runs (18 atoms, 5×5×5 k-mesh, spin-polarised): 2.1 min (1 k-point for the optics, 66 empty bands) and 24 min (102 empty bands, k·p interpolation between the k-points) on 16 vCPUs (Intel Xeon).", "Together these used 13 vCPU-hours."]}}